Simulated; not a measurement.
{"formula": "CaPt3AuB", "space_group": "P6/mmm", "property": "orbital make-up of the electronic states", "method": {"name": "r²SCAN, with Löwdin's projections of the states", "program": "our DFT code", "known_error": "In our tests on 61 crystals, our DFT code and VASP agreed within 0.05 eV on a centre and 1 point on a share nine times in ten, but another choice of orbitals often changes a share by 10 to 60% of itself, and typically moves a centre by 0.1 eV, or by 0.3 for an early metal's d and 0.7 for a metal's p."}, "notes": ["Our DFT code projects the states on free atoms' orbitals, made orthogonal by Löwdin's method, and our own script averages over energy, so counts and shares are approximate.", "A shell's centre is the mean energy of the middle 80% of its filled states, over all its element's atoms, and its marks are the means around their 10% and 90% points. Its count includes its share of the bonds, so a formally empty shell has one too.", "Energies are from the Fermi level, and states are counted down to −12 eV, or −17 for B 2p. A shell may have gaps between its marks, so its centre is a mean and needn't be a level. Weight in a distant band can pull a mark far out, and the centre too.", "Densities of states are of both spins, and are converged to about 5%, except beside narrow peaks and in dips. Those at the Fermi level are averaged over about 0.1 eV, so beside a steep edge they take in its tail.", "The rest of the states lies in shells that aren't named, such as most elements' outer s, or in no orbital, as between the atoms. Most metals' empty p shells aren't projected on, so their neighbours' counts and shares take in part of that weight.", "The empty d shell of Ca is projected on for the shares, and not for the counts.", "The d shell of Ca is wide enough to take in part of the neighbours' states, so its weight at the Fermi level can be too high.", "These states are calculated without spin–orbit coupling, which would split Au 5d and Pt 5d."], "structure": {"cell": {"a": 5.519, "c": 7.57}, "sites": [["Ca", "1a", 0, 0, 0], ["Ca", "1b", 0, 0, 0.5], ["Pt", "6i", 0.5, 0, 0.306], ["Au", "2c", "1/3", "2/3", 0], ["B", "2d", "1/3", "2/3", 0.5]], "relaxed_in": "r²SCAN", "starting_structure": "a calculated one, made by putting other elements into a structure from the Materials Project or the Crystallography Open Database and relaxing it with the learned potential PET-OMat"}, "values": {"filled_shells": {"Pt 5d": {"electrons_per_atom": 9.0, "centre_eV": -3.71, "lower_mark_eV": -6.5, "upper_mark_eV": -1.6}, "Au 5d": {"electrons_per_atom": 9.7, "centre_eV": -4.39, "lower_mark_eV": -5.8, "upper_mark_eV": -2.3}, "B 2p": {"electrons_per_atom": 2.6, "centre_eV": -5.49, "lower_mark_eV": -7.9, "upper_mark_eV": -1.4}}, "states_at_the_fermi_level_per_eV_per_atom": 0.25, "mean_states_per_eV_per_atom_in_ranges_from_the_fermi_level": {"−1.5 to 0 eV": 0.4, "−0.3 to 0 eV": 0.23, "0 to 0.3 eV": 0.26, "0 to 1.5 eV": 0.3}, "shares_at_the_fermi_level_percent": {"Pt 5d": 40, "B 2p": 13, "Ca 3d": 8, "Au 5d": 5, "the rest": 34}, "states_at_the_fermi_level_per_eV_per_atom_of_its_element": {"Ca 3d": 0.12, "Pt 5d": 0.19, "Au 5d": 0.077, "B 2p": 0.18}}, "ground_state": {"method": "r²SCAN", "program": "our DFT code", "energy_above_hull_meV_per_atom": 0, "magnetic_order": "none"}, "notes_on_the_results": {"notes": ["Within 1.5 eV of the Fermi level the density of states, per eV and atom and averaged over about 0.1 eV, is highest (0.84) at the lower end of that range. Within 1.5 eV of the Fermi level it is lowest (0.23) at −0.15 eV."]}, "run_times": {"this_property": ["Our DFT code, r²SCAN single point with density of states, 2 runs (12 atoms, 320 k-points, 1,764-point k-mesh for the density of states): 16 to 27 s each on 16 vCPUs (Intel Xeon).", "Of these, the runs added for the analysis of the shells (methods run: r²SCAN) used 7.2 vCPU-minutes.", "Of these, the runs added for the analysis of the Fermi level (methods run: r²SCAN) used 4.3 vCPU-minutes.", "A calculation may also rest on runs that weren't added for it."]}}